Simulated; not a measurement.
{"formula": "EuHAsO4", "space_group": "P2/c", "property": "Bader charges", "method": {"name": "r²SCAN, with Bader's analysis of the density", "program": "our DFT code", "known_error": "In our tests on over 100 crystals, our DFT code's and VASP's mean charges of an element differed by 0.01 e in the median, and by about 0.3 e at most, in perchlorates, where our DFT code's match a calculation with all the electrons."}, "notes": ["A Bader charge is not an oxidation state: in a salt it's usually smaller, and in an alloy it also counts how the atoms share the space.", "Our own script averages the atoms' charges, and gives any maximum of the density on a bond between two like atoms of a non-metal or metalloid to those atoms.", "Electrons between the atoms, as in an electride, count as an atom's unless the density has a maximum there.", "The remaining notes are on the crystal's structure and ground state.", "r²SCAN can make the volume of a compound of divalent Eu 5% too small.", "r²SCAN can choose the wrong magnetic order in a metal."], "caution": "The crystal's structure or ground state is in some doubt; see the notes after the results.", "values": {"mean_charges_e": {"Eu": 1.69, "H": 0.63, "As": 2.78, "O": -1.28}, "mean_basin_volumes_Å3": {"Eu": 18.9, "H": 1.1, "As": 7.4, "O": 14.8}}, "structure": {"cell": {"a": 4.832, "b": 6.074, "c": 5.891, "beta": 91.55}, "sites": [["Eu", "2e", 0, 0.2441, 0.25], ["H", "2b", 0.5, 0.5, 0], ["As", "2f", 0.5, 0.7864, 0.25], ["O", "4g", 0.26, 0.0808, 0.5936], ["O", "4g", 0.3136, 0.3939, 0.918]], "relaxed_in": "r²SCAN", "starting_structure": "a calculated one from the Open Quantum Materials Database"}, "ground_state": {"method": "r²SCAN", "program": "our DFT code", "energy_above_hull_meV_per_atom": 96, "magnetic_order": "ferromagnetic", "kind_of_order_is_decided_in_this_method": false}, "notes_on_the_results": {"notes": ["The remaining notes are on the crystal's structure and ground state.", "The magnetic order is undecided, since the lowest states are too close to rank with confidence.", "r²SCAN puts europium's filled 4f states too high, which often closes a gap, and then makes its magnetic order unreliable. In that functional the crystal's electrons nearly fill whole bands, so the real one may well be a semiconductor."]}, "run_times": {"this_property": ["Our DFT code, r²SCAN single point with Bader charges (14 atoms, 504 k-points, spin-polarised): 89 s on 16 vCPUs (Intel Xeon)."]}}